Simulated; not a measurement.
{"material": "amorphous Ge₄₄Sb₂₀S₃₆", "nominal_atomic_percent": {"Ge": 44.0, "S": 36.0, "Sb": 20.0}, "how_its_cells_were_made": "A learned potential (a NEP) cooled 6 melts of about 100 atoms (starting temperature 1200 K) at 0.7 K/ps, under 0.3 GPa, and another, PET-MAD, annealed them. VASP, in r²SCAN+rVV10 without spin, then relaxed each glass's atoms and volume at 0 K. The melts were cooled under a load, which was chosen to bring six trial glasses near their measured densities. So fast a quench leaves more disorder than a real glass has, and the composition may really crystallise or unmix.", "cell": "Number 4 of 6. One cell's values scatter about the glass's.", "atoms_in_the_cell": {"Ge": 44, "S": 36, "Sb": 20}, "structure": {"method": "A learned potential's quench, last relaxed in r²SCAN+rVV10 by our DFT code.", "cubic_cell_side_angstrom": 13.575, "positions_angstrom": {"Ge": [[10.04, 3.85, 7.63], [7.58, 8.47, 1.48], [8.13, 10.99, 4.62], [0.71, 1.84, 0.1], [3.74, 0.63, 11.69], [1.07, 5.85, 1.6], [8.83, 13.22, 12.3], [9.59, 8.34, 13.56], [4.89, 5.63, 7.4], [9.8, 6.84, 4.94], [11.67, 7.91, 6.29], [6.34, 10.67, 6.31], [9.69, 2.89, 12.93], [11.81, 10.07, 9.13], [0.31, 3.63, 2.54], [4.56, 6.01, 12.69], [6.36, 4.31, 10.4], [3.02, 13.09, 1.52], [7.84, 2.35, 10.23], [5.23, 9.7, 1.45], [2.07, 11.14, 0.1], [3.93, 4.87, 4.98], [13.07, 5.81, 9.71], [0.45, 12.18, 4.3], [5.73, 13.0, 10.57], [0.88, 2.39, 7.51], [8.45, 5.1, 6.17], [12.18, 3.97, 4.38], [2.76, 9.71, 5.86], [8.64, 12.65, 8.23], [6.73, 6.74, 10.29], [13.16, 7.06, 0.04], [3.05, 11.8, 7.51], [9.65, 0.94, 4.76], [11.11, 2.39, 6.0], [8.36, 8.65, 3.83], [1.65, 6.18, 5.18], [11.65, 5.77, 7.67], [3.52, 6.01, 1.44], [2.25, 2.75, 11.06], [1.9, 1.88, 5.23], [9.76, 6.39, 12.06], [1.62, 1.39, 2.72], [9.74, 12.35, 5.93]], "S": [[8.46, 4.79, 12.93], [4.15, 4.26, 2.71], [7.21, 3.97, 4.68], [10.06, 10.09, 12.23], [12.41, 2.87, 1.01], [13.21, 0.23, 3.02], [13.26, 11.01, 7.53], [3.98, 2.68, 5.66], [5.06, 11.08, 9.58], [13.39, 4.93, 6.14], [5.13, 3.89, 12.25], [3.93, 9.83, 13.19], [1.81, 3.82, 13.03], [12.37, 10.37, 1.56], [7.18, 6.28, 1.92], [10.66, 5.36, 3.42], [4.33, 0.88, 0.25], [6.28, 7.41, 12.41], [4.93, 8.92, 5.92], [5.02, 3.74, 8.66], [2.19, 0.79, 8.68], [12.54, 1.15, 7.25], [7.09, 11.84, 11.99], [2.1, 13.15, 5.54], [4.13, 7.88, 2.67], [13.36, 8.11, 9.73], [0.07, 1.78, 11.2], [7.01, 6.49, 7.22], [2.36, 12.36, 11.53], [0.67, 7.16, 3.45], [5.06, 12.5, 6.44], [1.8, 7.8, 6.72], [3.13, 6.56, 10.97], [7.62, 1.62, 12.44], [8.97, 6.94, 10.0], [10.26, 9.21, 7.65]], "Sb": [[12.12, 5.15, 12.1], [4.49, 11.64, 3.22], [10.47, 2.63, 10.08], [9.5, 1.93, 2.17], [7.63, 12.01, 2.13], [0.73, 8.85, 11.97], [12.36, 10.9, 12.72], [11.98, 10.87, 5.48], [4.43, 7.68, 9.13], [11.49, 8.12, 1.86], [1.81, 4.52, 9.01], [10.17, 12.98, 1.06], [7.34, 10.29, 8.82], [6.71, 1.14, 2.42], [6.61, 0.8, 8.44], [0.49, 13.2, 10.0], [7.12, 1.58, 5.24], [10.45, 13.28, 10.11], [1.98, 10.18, 3.3], [6.15, 7.02, 4.07]]}}, "density": {"method": "The volume that VASP's r²SCAN+rVV10 gave after the learned potential's quench.", "known_error": "It was about 4% under the measured density in 32 chalcogenide glasses and films.", "g_per_cm3": 4.5}, "thermal_conductivity": {"method": "Calculated by the harmonic theory of Allen and Feldman, in r²SCAN+rVV10 without spin, by our plane-wave PAW DFT code. That relaxed the cell's atoms again at its volume, to 0.003 eV/Å, and found its force constants by perturbation theory, at 300 eV and Γ. They were interpolated to 4×4×4 wavevectors. The long-ranged forces of the Born charges are left out in this cell, where the filled and empty levels at that k-point, which may be a defect's, lie within 0.5 eV, and the levels there are smeared by 0.05 eV. A mode's diffusivity sums its couplings to the others by the heat flux, and we gave that sum's delta function a Gaussian's standard deviation of 0.5 meV, which is four spacings of the lower half of the modes. The modes have Bose–Einstein statistics, and the structure is frozen at every temperature. Anharmonicity, the long free paths of sound waves, any electrons' heat and a film's interfaces are left out.", "known_error": "It usually reads low, and it failed its check on changes. For about 35 chalcogenide glasses and films at room temperature, it gave a median of about 0.75 of the measured value, and 0.6 to 1.15 for eight in ten. Most bulk selenides read about 0.7, as did Ge₂Sb₂Te₅, the best-measured film, while one laboratory's films and two Te-rich glasses mostly read high. It followed the changes among bulk Ge–Ga–Se glasses, but among like tellurides it did worse than assuming none. Other temperatures are unchecked, and many such glasses soften or crystallise below 600 K.", "at_300_k_w_per_m_k": 0.215, "along_x_y_and_z_at_300_k_w_per_m_k": [0.201, 0.194, 0.25], "by_temperature_w_per_m_k": {"100 K": 0.187, "150 K": 0.202, "200 K": 0.209, "250 K": 0.213, "300 K": 0.215, "400 K": 0.217, "500 K": 0.218, "600 K": 0.219}}, "run_times": ["r²SCAN+rVV10 relaxation, perturbation theory and Allen–Feldman sums in our DFT code (100 atoms): 627 s on 16 vCPUs (AMD EPYC)."]}